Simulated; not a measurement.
{"series": "Adatoms on one layer of pseudomorphic Ru on Ta(110)", "what_changes": "the adatom", "about": "These values are gathered from the members' own records, and the series may have further members that aren't given here. A pair of members is compared in the methods that have both. The methods disagree on it if two put it in opposite orders, each by more than any stated margin, and it's otherwise too close to tell if one is within that margin. Signs are counted likewise. A percentage is null where the mean size is within the margin. Agreement between methods doesn't show that they're right.", "quantities": [{"quantity": "barrier for hopping, in the easiest direction, in eV", "methods_and_checks": ["Plane-wave PAW in the DFT code. Sites and paths were searched on a learned potential that was corrected to each member's first method, and were converged in every semilocal one, while any hybrid's values are single points. A barrier for hopping is the highest saddle on the lowest route that was found from the adatom's lowest site to a copy of it, less that site's energy. On flat faces, mostly of metals, r²SCAN+rVV10's barriers have a median error of 26% against 87 measurements, which misses our mark of 20%. No strained, capped, alloyed or partly covered metal was among them."], "members": [{"member": "Co", "note": "Its own record lists a doubt.", "PBEsol": 0.583, "r²SCAN+rVV10": 0.595, "RPBE": 0.515}, {"member": "Cu", "note": "Its own record lists a doubt.", "PBEsol": 0.633, "r²SCAN+rVV10": 0.663, "RPBE": 0.565}, {"member": "Ru", "note": "Its own record lists a doubt.", "PBEsol": 0.486, "r²SCAN+rVV10": 0.504, "RPBE": 0.443}], "agreement": {"margin": 0.02, "all methods": {"on_each_member's_sign": {"agree": 3, "disagree": 0}, "on_each_pair's_order": {"agree": 3, "disagree": 0}}, "r²SCAN+rVV10 against PBEsol": {"on_each_member's_sign": {"agree": 3, "disagree": 0}, "on_each_pair's_order": {"agree": 3, "disagree": 0}, "mean_difference": 0.02, "mean_absolute_difference_as_percent_of_the_mean_size": 3.5, "mean_absolute_difference_in_changes_between_members_as_percent_of_their_mean_size": 12.2}, "RPBE against PBEsol": {"on_each_member's_sign": {"agree": 3, "disagree": 0}, "on_each_pair's_order": {"agree": 3, "disagree": 0}, "mean_difference": -0.0597, "mean_absolute_difference_as_percent_of_the_mean_size": 10.5, "mean_absolute_difference_in_changes_between_members_as_percent_of_their_mean_size": 17.0}}}, {"quantity": "barrier for exchange with a surface atom, in eV", "methods_and_checks": ["Plane-wave PAW in the DFT code. Sites and paths were searched on a learned potential that was corrected to each member's first method, and were converged in every semilocal one, while any hybrid's values are single points. In an exchange the adatom takes a surface atom's place, and that atom becomes the adatom. On flat faces, mostly of metals, r²SCAN+rVV10's barriers have a median error of 26% against 87 measurements, which misses our mark of 20%. No strained, capped, alloyed or partly covered metal was among them."], "members": [{"member": "Co", "note": "Its own record lists a doubt.", "PBEsol": 0.634, "r²SCAN+rVV10": 0.582, "RPBE": 0.55}, {"member": "Cu", "note": "Its own record lists a doubt.", "PBEsol": 0.57, "r²SCAN+rVV10": 0.586, "RPBE": 0.522}], "agreement": {"margin": 0.02, "all methods": {"on_each_member's_sign": {"agree": 2, "disagree": 0}, "on_each_pair's_order": {"agree": 0, "disagree": 0, "too_close_to_tell": 1}}, "r²SCAN+rVV10 against PBEsol": {"on_each_member's_sign": {"agree": 2, "disagree": 0}, "on_each_pair's_order": {"agree": 0, "disagree": 0, "too_close_to_tell": 1}, "mean_difference": -0.018, "mean_absolute_difference_as_percent_of_the_mean_size": 5.6, "mean_absolute_difference_in_changes_between_members_as_percent_of_their_mean_size": 106.2}, "RPBE against PBEsol": {"on_each_member's_sign": {"agree": 2, "disagree": 0}, "on_each_pair's_order": {"agree": 1, "disagree": 0}, "mean_difference": -0.066, "mean_absolute_difference_as_percent_of_the_mean_size": 11.0, "mean_absolute_difference_in_changes_between_members_as_percent_of_their_mean_size": 56.2}}}, {"quantity": "adsorption energy, in eV", "methods_and_checks": ["Plane-wave PAW in the DFT code. Sites and paths were searched on a learned potential that was corrected to each member's first method, and were converged in every semilocal one, while any hybrid's values are single points. An adsorption energy is from the clean slab and the free atom, and is negative where the atom binds. Against 26 measured adsorption energies of metal atoms, nearly all on metals, r²SCAN+rVV10's median error is 26% (0.53 eV; always guessing the measured median gives 15%), and it binds too strongly in 21. That misses our mark of 10%."], "members": [{"member": "Co", "note": "Its own record lists a doubt.", "PBEsol": -5.569, "r²SCAN+rVV10": -4.399, "RPBE": -3.982}, {"member": "Cu", "note": "Its own record lists a doubt.", "PBEsol": -3.888, "r²SCAN+rVV10": -3.82, "RPBE": -2.807}, {"member": "Mo", "note": "Its own record lists a doubt, and the adatom is only metastable on the surface.", "PBEsol": -6.52, "r²SCAN+rVV10": -5.226, "RPBE": -4.972}, {"member": "Ru", "note": "Its own record lists a doubt.", "PBEsol": -7.194, "r²SCAN+rVV10": -6.027, "RPBE": -5.441}, {"member": "W", "note": "Its own record lists a doubt, and the adatom is only metastable on the surface. A rearranged structure has an adsorption energy of -8.37 eV in PBEsol.", "PBEsol": -8.18, "r²SCAN+rVV10": -7.147, "RPBE": -6.597}], "agreement": {"margin": 0.02, "all methods": {"on_each_member's_sign": {"agree": 5, "disagree": 0}, "on_each_pair's_order": {"agree": 10, "disagree": 0}}, "r²SCAN+rVV10 against PBEsol": {"on_each_member's_sign": {"agree": 5, "disagree": 0}, "on_each_pair's_order": {"agree": 10, "disagree": 0}, "mean_difference": 0.946, "mean_absolute_difference_as_percent_of_the_mean_size": 15.1, "mean_absolute_difference_in_changes_between_members_as_percent_of_their_mean_size": 25.4}, "RPBE against PBEsol": {"on_each_member's_sign": {"agree": 5, "disagree": 0}, "on_each_pair's_order": {"agree": 10, "disagree": 0}, "mean_difference": 1.51, "mean_absolute_difference_as_percent_of_the_mean_size": 24.1, "mean_absolute_difference_in_changes_between_members_as_percent_of_their_mean_size": 13.5}}}]}